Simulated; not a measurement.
{"formula": "EuMnO3", "space_group": "Pnma", "property": "the elastic constants, and the bulk, shear and Young's moduli", "method": {"name": "small strains, starting from the crystal as relaxed in BLYP", "program": "our DFT code", "run_in": "BLYP", "as_run": ["Our DFT code strained the relaxed crystal, in BLYP."], "in_general": "The cell is strained slightly along each independent direction, its atoms are relaxed, and the elastic constants are read from the stresses, in the ground state's own method and magnetic order. The moduli are Hill's means for a dense polycrystal at 0 K. They say how a perfect crystal gives at first, and nothing of when it yields or breaks. Our DFT code, VASP or ABINIT gives the forces and stresses, and our own scripts fit the constants to them. Outside our DFT code they also relax the atoms, and they correct VASP's stress for its cutoff.", "caveats": ["The ground state's runs didn't search the filling of the open d or f shell, so a state of lower energy, perhaps with a gap, may have been missed."]}, "notes": ["Our DFT code strained the relaxed crystal, in BLYP."], "values": {"bulk_modulus_in_GPa": 148, "shear_modulus_in_GPa": 66, "Young's_modulus_in_GPa": 172}, "structure": {"cell": {"a": 5.546, "b": 7.767, "c": 5.479}, "sites": [["Eu", "4c", 0.0407, 0.25, 0.4932], ["Mn", "4a", 0, 0, 0], ["O", "4c", 0.4856, 0.25, 0.5689], ["O", "8d", 0.2121, 0.5361, 0.7121]], "relaxed_in": "BLYP", "starting_structure": "a measured one from the Crystallography Open Database"}, "notes_on_the_results": {"notes": ["Elastic constants in GPa (atoms relaxed under strains of about 2%, x along a and y in the plane of a and b): C₁₁ = 203, C₁₂ = 110, C₁₃ = 95.6, C₂₂ = 227, C₂₃ = 126, C₃₃ = 245, C₄₄ = 84.1, C₅₅ = 50.4, C₆₆ = 91.8.", "A polycrystal, by Hill's mean: bulk modulus 148 GPa, shear modulus 66.0 GPa, Young's modulus 172 GPa, Poisson's ratio 0.31."]}, "run_times": {"this_calculation": ["Our DFT code, BLYP relaxation in a fixed cell for the elastic constants, 7 runs (20 atoms, 1,152 k-points, spin-polarised): from 4.2 min (3 steps) to 19 min (5 steps) on 16 vCPUs (AMD EPYC), summing to 83 min."]}}